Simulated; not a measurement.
{"material": "F-43m NiMnSb(110) on Fddd TiGe₂(111)", "family": "joints between two conductors", "design": {"substrate": "TiGe2", "film": "NiMnSb", "fit": 1}, "method": "One abrupt interface between two stoichiometric slabs in vacuum, at 0 K, with the film strained to the substrate. Indices are on the axes of each space group's standard setting. Each crystal was relaxed beforehand in r²SCAN+rVV10 in VASP. The learned potential PET-MAD ranked its faces and endings, and with D3 chose the arrangement, and but for magnetic metals and some other magnets set the film's thinning and inner displacements and each slab's far face, which DFT holds as they are. r²SCAN+rVV10 in our DFT code (PAW, 480 eV, dipole correction) relaxed up to 6 Å on each side of the interface, and the same atoms of each slab alone, for up to three pairs of endings. The values are those of the pair with the highest work of separation less the cost of its two cuts, which is the potential's less what the bare slabs gain in DFT.", "check_against_measurements": {"summary": "The works were compared with published values for 30 pairs. The 6 pairs of solid elements, whose values rest on estimated surface energies, were 0.27 J/m² off (root mean square), but the 24 of a metal on a carbide, nitride or boride, mostly measured as liquid drops and then raised by 28% (the median by which the solid metals' calculated surface energies exceed their liquids' measured surface tensions), were 1.3 J/m² too high on average, and their differences hardly beat predicting none (1.15 against 1.26 J/m²). The work functions of 41 faces, nearly all of elements, were 0.31 eV off, and 0.11 eV too low on average. Works between other compounds, and the distance, are unchecked. About a fifth of the library was added after this comparison: most of its magnets, ordered alloys and semimetals, every crystal of over 24 atoms, and those with Pr, Nd or a noble gas.", "properties": {"work of separation": {"bar": "missed, with an error in a change of 1.18 J/m², against a bar of 0.45 and 1.44 for predicting no change", "least_change_taken_as_resolved": "1.45 J/m²"}, "contact potential": {"bar": "missed, with an error in a change of 0.41 eV, against a bar of 0.30 and 0.82 for predicting no change", "least_change_taken_as_resolved": "0.45 eV"}}}, "warnings": ["r²SCAN often makes a magnetic metal's moments too large, as it may NiMnSb's.", "Nothing tests how far the two crystals would react in time, or whether this interface could be grown. Other faces, endings or oxygen contents can give very different values."], "caution": "Some of these results are doubtful; see the notes after them.", "substrate": {"formula": "TiGe2", "space_group": "Fddd", "lattice_lengths_A": [5.016, 8.589, 8.74], "face": "(111)", "cells_in_the_ending": 1, "outer_planes_before_relaxing": "Ge, Ge at 1.0 Å, Ti at 1.3 Å, Ti at 2.3 Å", "on_the_relaxed_bare_face": "each element's outermost atom lies at a depth of 0.0 Å for Ge and 1.1 Å for Ti", "bare_work_function_eV": 4.46}, "film": {"formula": "NiMnSb", "space_group": "F-43m", "lattice_lengths_A": [5.867, 5.867, 5.867], "face": "(110)", "cells_in_the_ending": 1, "outer_planes_before_relaxing": "NiMnSb, NiMnSb at 2.1 Å", "on_the_relaxed_bare_face": "each element's outermost atom lies at a depth of 0.0 Å for Sb, 0.1 Å for Mn and 0.2 Å for Ni", "note": "The lattice lengths are the unstrained crystal's, and the bare levels the strained film's.", "bare_work_function_eV": 4.54}, "fit": "2 cells of NiMnSb(110) on 2 of TiGe₂(111), with [001] along [01-1], in 48.5 Å² and 72 atoms; the film is strained by +4.5% and −4.6% in the plane and +0.1% along its normal", "values": {"work_of_separation_J_per_m2": 2.23, "shortest_distance_across_A": 2.3, "contact_potential_eV": 0.08}, "standard_errors": {}, "definitions": {"work_of_separation_J_per_m2": "The energy to part the interface into two relaxed slabs, with the film still strained.", "shortest_distance_across_A": "The shortest distance between an atom of the substrate and one of the film.", "contact_potential_eV": "The film's work function less the substrate's, on the bare faces that join."}, "search": ["the learned potential PET-MAD, with D3's dispersion, relaxed 32 placings, and has a work of separation of 2.48 J/m² for this one", "TiGe₂ ends, before relaxing and in one cell of its face, in Ge, Ge at 1.0 Å, Ti at 1.3 Å, Ti at 2.3 Å", "NiMnSb ends, before relaxing and in one cell of its face, in NiMnSb, NiMnSb at 2.1 Å", "the potential has no spin, and was given Ti in place of Mn", "in the search, magnetic NiMnSb kept its bulk's structure throughout"], "other_endings": [], "bonding": "shortest distance across 2.30 Å (Ni–Ge, the film's atom first); contacts within 1.17 times their covalent radii and 0.7 Å of both atoms' shortest: Ni–Ge 6.2 per nm² at 2.30–2.51 Å, Mn–Ge 10.3 per nm² at 2.54–2.84 Å, Sb–Ge 4.1 per nm² at 2.71–2.90 Å, Sb–Ti 4.1 per nm² at 3.06–3.32 Å, Ni–Ti 2.1 per nm² at 3.07 Å, Mn–Ti 4.1 per nm² at 3.09–3.20 Å", "magnetism": ["bulk NiMnSb is ferromagnetic, with 3.9 µB on Mn and 4.0 µB for each formula unit, which came lowest from 9 collinear starts in VASP's r²SCAN before it was relaxed, by 77 meV for each magnetic atom; longer and non-collinear orders weren't tried, and the real crystal's may differ", "in our DFT code's spheres, which differ from VASP's, its magnetic atoms nearest the interface have 3.7 to 3.8 µB on Mn, against 4.0 µB on Mn at the bare face; inside the slab they have 3.8 µB on Mn", "with spins started as in the bulk, the joined cell has 48.9 µB, and its parts 49.4"], "moments_of_the_structures_atoms_bohr_magnetons": [-0.0, 0.0, -0.0, -0.01, -0.0, -0.0, 0.0, -0.0, 0.01, -0.01, 0.0, 0.0, 0.0, 0.0, -0.0, 0.06, 0.0, -0.03, -0.0, -0.0, 0.0, -0.01, 0.0, -0.0, -0.0, 0.0, -0.01, -0.0, 0.0, 0.0, -0.0, 0.0, -0.03, -0.13, -0.0, -0.03, 4.02, 0.1, -0.11, 3.82, 0.18, -0.04, 3.82, 0.23, -0.06, 3.83, 0.21, -0.06, 3.8, 0.25, -0.05, 3.81, 0.19, -0.04, 4.01, 0.11, -0.11, 3.82, 0.18, -0.04, 3.82, 0.22, -0.06, 3.85, 0.2, -0.05, 3.89, 0.24, -0.05, 3.74, 0.25, -0.03], "structure": {"cell_A": [[-3.708, 4.877, 0.0], [-6.238, -4.877, 0.0], [0.0, 0.0, 36.0]], "symbols": "Ge Ge Ti Ti Ge Ge Ge Ge Ti Ti Ge Ge Ge Ge Ti Ti Ge Ge Ge Ge Ti Ti Ge Ge Ge Ge Ti Ti Ge Ge Ge Ge Ti Ti Ge Ge Mn Ni Sb Mn Ni Sb Mn Ni Sb Mn Ni Sb Mn Ni Sb Mn Ni Sb Mn Ni Sb Mn Ni Sb Mn Ni Sb Mn Ni Sb Mn Ni Sb Mn Ni Sb", "substrate_atoms": 36, "positions_from_the_learned_potential_A": [[-3.68, 2.63, 6.5], [-2.24, 0.47, 7.14], [-7.37, -2.05, 7.57], [-9.82, -0.05, 8.45], [-3.59, 2.21, 8.95], [-7.37, -0.67, 9.75], [-7.35, -3.29, 10.1], [-3.62, 3.56, 11.12], [-3.63, 0.95, 11.4], [-7.39, -1.97, 12.35], [-1.23, 0.32, 12.68], [-3.73, 2.16, 13.67], [-8.72, -0.38, 13.97], [-1.21, 1.6, 15.0], [-6.31, -1.01, 15.1], [-3.77, 0.89, 16.3], [-2.55, 3.21, 16.53], [-1.23, 0.57, 17.48], [-4.94, -2.24, 6.5], [-7.21, 0.47, 7.14], [-6.1, 2.83, 7.57], [-4.84, -0.05, 8.45], [-4.85, -2.67, 8.95], [-2.4, -0.67, 9.75], [-6.08, 1.59, 10.1], [-4.89, -1.32, 11.12], [-8.6, 0.95, 11.4], [-6.14, 2.89, 12.41], [-6.18, 0.31, 12.68], [-4.96, -2.67, 13.68], [-3.68, -0.44, 14.1], [-6.23, 1.54, 15.04], [-4.88, 3.91, 15.1], [-5.09, -3.94, 16.3], [-2.6, -1.73, 16.99], [-5.0, -1.43, 17.23], [-6.51, 0.92, 29.5], [-5.29, -3.95, 29.5], [-4.66, -1.52, 29.5], [-6.21, -2.74, 27.42], [-5.58, -0.3, 27.42], [-8.07, -0.3, 27.42], [-6.51, 0.92, 25.35], [-5.29, -3.95, 25.35], [-4.66, -1.52, 25.35], [-6.21, -2.74, 23.27], [-5.58, -0.3, 23.27], [-8.07, -0.3, 23.27], [-6.51, 0.92, 21.2], [-5.29, -3.95, 21.2], [-4.66, -1.52, 21.2], [-6.21, -2.74, 19.12], [-5.58, -0.3, 19.12], [-8.07, -0.3, 19.12], [-3.39, 3.36, 29.5], [-2.17, -1.52, 29.5], [-1.54, 0.92, 29.5], [-3.1, -0.3, 27.42], [-2.46, 2.14, 27.42], [-4.95, 2.14, 27.42], [-3.39, 3.36, 25.35], [-2.17, -1.52, 25.35], [-1.54, 0.92, 25.35], [-3.1, -0.3, 23.27], [-2.46, 2.14, 23.27], [-4.95, 2.14, 23.27], [-3.39, 3.36, 21.2], [-2.17, -1.52, 21.2], [-1.54, 0.92, 21.2], [-3.1, -0.3, 19.12], [-2.46, 2.14, 19.12], [-4.95, 2.14, 19.12]], "relaxed_positions_A": [[-3.68, 2.63, 6.5], [-2.24, 0.47, 7.14], [-7.37, -2.05, 7.57], [-9.82, -0.05, 8.45], [-3.59, 2.21, 8.95], [-7.37, -0.67, 9.75], [-7.35, -3.29, 10.1], [-3.62, 3.56, 11.12], [-3.63, 0.95, 11.4], [-7.39, -1.97, 12.39], [-1.22, 0.31, 12.72], [-3.71, 2.17, 13.69], [-8.72, -0.36, 13.99], [-1.22, 1.64, 15.01], [-6.29, -0.99, 15.1], [-3.75, 0.84, 16.36], [-2.58, 3.23, 16.62], [-1.25, 0.62, 17.43], [-4.94, -2.24, 6.5], [-7.21, 0.47, 7.14], [-6.1, 2.83, 7.57], [-4.84, -0.05, 8.45], [-4.85, -2.67, 8.95], [-2.4, -0.67, 9.75], [-6.08, 1.59, 10.1], [-4.89, -1.32, 11.12], [-8.6, 0.95, 11.4], [-6.14, 2.89, 12.42], [-6.16, 0.31, 12.7], [-4.94, -2.66, 13.7], [-3.68, -0.43, 14.12], [-6.17, 1.56, 15.05], [-4.87, 3.93, 15.18], [-5.04, -3.93, 16.29], [-2.65, -1.84, 17.05], [-5.03, -1.39, 17.29], [-6.52, 0.93, 29.49], [-5.3, -3.95, 29.49], [-4.67, -1.51, 29.49], [-6.23, -2.73, 27.41], [-5.59, -0.29, 27.41], [-8.08, -0.29, 27.41], [-6.52, 0.93, 25.34], [-5.3, -3.95, 25.34], [-4.67, -1.51, 25.34], [-6.21, -2.76, 23.26], [-5.59, -0.29, 23.29], [-8.11, -0.28, 23.26], [-6.52, 0.9, 21.23], [-5.31, -3.97, 21.19], [-4.69, -1.52, 21.23], [-6.14, -2.8, 19.08], [-5.59, -0.31, 19.24], [-8.07, -0.24, 19.04], [-3.4, 3.37, 29.49], [-2.18, -1.51, 29.49], [-1.55, 0.93, 29.49], [-3.11, -0.29, 27.41], [-2.47, 2.15, 27.41], [-4.96, 2.15, 27.41], [-3.4, 3.37, 25.34], [-2.18, -1.51, 25.34], [-1.55, 0.93, 25.34], [-3.07, -0.31, 23.26], [-2.46, 2.14, 23.25], [-4.97, 2.18, 23.26], [-3.33, 3.35, 21.11], [-2.17, -1.5, 21.19], [-1.59, 0.98, 21.14], [-3.14, -0.35, 19.14], [-2.48, 2.09, 18.85], [-4.98, 2.1, 19.18]], "largest_force_eV_per_A": 0.057}, "notes_on_the_results": {"warnings": ["The joined cell has rearranged, moving an atom of Ge in TiGe₂ by 2.1 Å, and another search could end elsewhere."]}, "run_times": ["structure search with the learned potential PET-MAD and D3 (72 atoms): 191 s on 16 vCPUs (AMD EPYC).", "r²SCAN+rVV10 relaxation of a slab in our DFT code, 3 runs (36 to 72 atoms): 64 to 434 s each on 16 vCPUs (AMD EPYC, Intel Xeon).", "r²SCAN+rVV10 single point of a slab in our DFT code, 3 runs (36 to 72 atoms): 32 to 275 s each on 16 vCPUs (AMD EPYC)."]}